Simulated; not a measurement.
{"formula": "MgAu2Zn", "space_group": "P4/mmm", "property": "electric field gradients and quadrupole couplings", "method": {"name": "r²SCAN", "program": "dft", "known_error": "These runs use's own PAW data, which differ from the ground state's."}, "notes": ["The gradients are for atoms at rest. Vzz is the tensor's principal value of largest size. A coupling is the size of eQVzz/h, for the isotope's tabulated quadrupole moment Q (Stone, IAEA, INDC(NDS)-0833, 2021).", "Spin–orbit coupling is left out, which can move the gradients at and beside Au. In our tests it moved some heavy elements' by next to nothing, and Bi's in Bi₂Se₃ by over half."], "caution": "Some of these results are doubtful; see the notes after them.", "values": {"sites": {"Mg": {"Vzz_1e21_V_per_m2": 0.12, "asymmetry": 0.0, "isotope": "25Mg", "quadrupole_coupling_size_MHz": 0.6, "highest_NQR_line_MHz": 0.18}, "Au": {"Vzz_1e21_V_per_m2": -3.08, "asymmetry": 0.0, "Vzz_axis": "along c (towards a neighbouring Au)", "isotope": "197Au", "quadrupole_coupling_size_MHz": 40.7, "highest_NQR_line_MHz": 20.4}, "Zn": {"Vzz_1e21_V_per_m2": -0.47, "asymmetry": 0.0, "isotope": "67Zn", "quadrupole_coupling_size_MHz": 1.4, "highest_NQR_line_MHz": 0.419}}}, "structure": {"cell": {"a": 3.238, "c": 6.297}, "sites": [["Mg", "1a", 0, 0, 0], ["Au", "2h", 0.5, 0.5, 0.2608], ["Zn", "1b", 0, 0, 0.5]], "relaxed_in": "r²SCAN", "starting_structure": "a calculated one from the Open Quantum Materials Database"}, "ground_state": {"method": "r²SCAN", "program": "dft", "energy_above_hull_meV_per_atom": 6, "magnetic_order": "none"}, "notes_on_the_results": {"notes": ["By Löwdin's projections in the DFT code, Au's d orbitals hold 9.81 electrons, and dxy + dx²−y² − (dxz + dyz)/2 − dz² is 0.00, with z along the axis of Vzz. These counts move charge from anions to cations, so they compare only between sites with like neighbours, and to about 0.03 electron. A positive imbalance makes Vzz more positive, but uneven p orbitals, which aren't counted, often outweigh it.", "The gradient at Au is less sure than the known error says. Those of linear gold(I) were 11 to 38% too small, and those of square-planar gold(III) up to 1.9 mm/s off, most of all where the measured one is near zero.", "At Mg and Zn, a coarser mesh of k-points may change the gradient by up to a quarter, or by 0.04 × 10²¹ V/m² where it is small.", "The remaining notes are on the crystal's structure and ground state.", "The crystal lies 6 meV per atom above another structure of this formula, one from OQMD in space group P6_3/mmc."]}, "run_times": {"this_property": ["r²SCAN single point with electric field gradients (4 atoms, 15,000 k-points): 94 s on 4 vCPUs (Intel Xeon).", "r²SCAN single point with electric field gradients on a coarser k-mesh as a check (4 atoms, 5,832 k-points): 64 s on 4 vCPUs (Intel Xeon).", "r²SCAN single point (4 atoms, 3,150 k-points): 19 s on 4 vCPUs (AMD EPYC).", "Together these used 12 vCPU-minutes."]}}